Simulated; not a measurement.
{"formula": "Ti3SnO8", "space_group": "P2", "property": "electronic permittivity and Born charges", "method": {"name": "HSE06 perturbation theory, with the ions held, on the structure from r²SCAN", "program": "dft", "known_error": "In our tests of HSE06 on 19 crystals without moments, the electronic permittivity was typically 2% from the measured one, and at worst 35% too low."}, "notes": ["Those differ slightly, which adds to the error of any difference between the runs, and can by itself fail a check.", "The indices and the reflectance, at normal incidence, hold well below the gap and above the vibrations, and the polarisability is by Clausius and Mossotti's relation. A single permittivity is a mean over directions, and the single index and the reflectance follow from the mean electronic permittivity. The principal indices are listed lowest first, and the birefringence is their spread.", "Tensors have x along a and y in the plane of a and b, and a Born tensor is that of the atom at its site's listed position, with a row for each direction of the field. An element's sites are numbered in the structure's order.", "The structure's stability wasn't tested in HSE06.", "The values leave out spin–orbit coupling.", "The remaining notes are on the crystal's structure and ground state.", "The gap in r²SCAN is typically 20 to 30% too narrow, by our tests."], "caution": "Some of these results are doubtful; see the notes after them.", "structure": {"cell": {"a": 4.599, "b": 5.589, "c": 4.97, "beta": 90.49}, "sites": [["Ti", "1a", 0, 0, 0], ["Ti", "1b", 0, 0.658, 0.5], ["Ti", "1c", 0.5, 0.5131, 0], ["Sn", "1d", 0.5, 0.1578, 0.5], ["O", "2e", 0.2188, 0.9296, 0.6772], ["O", "2e", 0.2324, 0.7054, 0.175], ["O", "2e", 0.2651, 0.2091, 0.155], ["O", "2e", 0.2694, 0.4453, 0.6739]], "relaxed_in": "r²SCAN", "starting_structure": "a calculated one from the Alexandria database"}, "values": {"electronic_permittivity": 5.32, "refractive_index": 2.31, "principal_refractive_indices": [2.215, 2.347, 2.353], "birefringence": 0.138, "reflectance_below_the_gap": 0.156, "electronic_polarisability_Å3_per_formula_unit": 18.0, "electronic_permittivity_tensor": [[5.53, 0, -0.01], [0, 4.91, 0], [-0.01, 0, 5.51]], "born_charges_e": [{"site": "Ti1", "mean": 5.46, "tensor": [[5.59, 0, 0.76], [0, 5.22, 0], [-0.1, 0, 5.58]]}, {"site": "Ti2", "mean": 6.03, "tensor": [[6.03, 0, -0.21], [0, 5.23, 0], [0.45, 0, 6.83]]}, {"site": "Ti3", "mean": 5.88, "tensor": [[6.78, 0, -0.42], [0, 4.9, 0], [-0.26, 0, 5.97]]}, {"site": "Sn", "mean": 4.85, "tensor": [[4.91, 0, -0.12], [0, 4.8, 0], [-0.1, 0, 4.84]]}, {"site": "O1", "mean": -2.65, "tensor": [[-2.42, -0.67, 0.7], [-0.63, -2.46, -0.47], [0.66, -0.61, -3.06]]}, {"site": "O2", "mean": -2.97, "tensor": [[-3.37, 1.38, 1.57], [1.14, -2.36, -0.23], [1.42, -0.2, -3.19]]}, {"site": "O3", "mean": -2.67, "tensor": [[-2.95, -1.48, -0.91], [-1.35, -2.75, -0.4], [-0.77, -0.23, -2.3]]}, {"site": "O4", "mean": -2.83, "tensor": [[-2.93, 0.99, -1.37], [0.97, -2.5, 0.17], [-1.31, 0.16, -3.06]]}]}, "ground_state": {"method": "r²SCAN", "program": "dft", "energy_above_hull_meV_per_atom": 23, "magnetic_order": "none"}, "notes_on_the_results": {"notes": ["The field's k-mesh was a little too coarse. So HSE06's response is corrected by two thirds of the change that r²SCAN shows from that mesh to a converged one, since HSE06's electronic permittivity changed by about that share in our tests. Uncorrected, the mean electronic permittivity is 5.26."]}, "run_times": {"this_property": ["HSE06 single point (12 atoms, 24 k-points): 15 s on 16 vCPUs (Intel Xeon).", "HSE06 DFPT permittivity and Born charges with their ground state (12 atoms, 24 k-points): 3.8 min on 16 vCPUs (AMD EPYC).", "r²SCAN DFPT permittivity and Born charges with their ground state (12 atoms, 24 k-points): 68 s on 4 vCPUs (AMD EPYC).", "r²SCAN DFPT permittivity and Born charges with their ground state (12 atoms, 72 k-points, further k-points of its own for the field's response): 10 s on 16 vCPUs (AMD EPYC).", "Together these used 72 vCPU-minutes."]}}